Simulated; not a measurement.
{"formula": "RhIrO4", "space_group": "I4_1md", "property": "orbital make-up of the electronic states", "method": {"name": "r²SCAN, with Löwdin's projections of the states", "program": "our DFT code", "known_error": "In our tests on 61 crystals, our DFT code and VASP agreed within 0.05 eV on a centre and 1 point on a share nine times in ten, but another choice of orbitals often changes a share by 10 to 60% of itself, and typically moves a centre by 0.1 eV, or by 0.3 for an early metal's d and 0.7 for a metal's p."}, "notes": ["Our DFT code projects the states on free atoms' orbitals, made orthogonal by Löwdin's method, and our own script averages over energy, so counts and shares are approximate.", "A shell's centre is the mean energy of the middle 80% of its filled states, over all its element's atoms, and its marks are the means around their 10% and 90% points. Its count includes its share of the bonds, so a formally empty shell has one too.", "What a shell has below the lowest energy that is counted, as in the 2s bands of N, O and F, is left out, so its count can be short.", "Energies are from the Fermi level, and states are counted down to −12 eV. A shell may have gaps between its marks, so its centre is a mean and needn't be a level. Weight in a distant band can pull a mark far out, and the centre too.", "Densities of states are of both spins, and are converged to about 5%, except beside narrow peaks and in dips. Those at the Fermi level are averaged over about 0.1 eV, so beside a steep edge they take in its tail.", "The rest of the states lies in shells that aren't named, such as most elements' outer s, or in no orbital, as between the atoms. Most metals' empty p shells aren't projected on, so their neighbours' counts and shares take in part of that weight.", "These states are calculated without spin–orbit coupling, which would split Ir 5d."], "values": {"filled_shells": {"Rh 4d": {"electrons_per_atom": 7.1, "centre_eV": -3.45, "lower_mark_eV": -7.6, "upper_mark_eV": -1.0}, "Ir 5d": {"electrons_per_atom": 6.6, "centre_eV": -4.03, "lower_mark_eV": -8.1, "upper_mark_eV": -0.8}, "O 2p": {"electrons_per_atom": 4.8, "centre_eV": -5.13, "lower_mark_eV": -8.0, "upper_mark_eV": -1.6}}, "states_at_the_fermi_level_per_eV_per_atom": 0.54, "mean_states_per_eV_per_atom_in_ranges_from_the_fermi_level": {"−1.5 to 0 eV": 0.53, "−0.3 to 0 eV": 0.53, "0 to 0.3 eV": 0.48, "0 to 1.5 eV": 0.29}, "shares_at_the_fermi_level_percent": {"O 2p": 45, "Ir 5d": 28, "Rh 4d": 25, "the rest": 2}, "states_at_the_fermi_level_per_eV_per_atom_of_its_element": {"Rh 4d": 0.8, "Ir 5d": 0.9, "O 2p": 0.36}}, "structure": {"cell": {"a": 6.35, "c": 6.245}, "sites": [["Rh", "4a", 0, 0, 0], ["Ir", "4a", 0, 0, 0.498], ["O", "8b", 0, 0.1911, 0.2505], ["O", "8b", 0, 0.1942, 0.7473]], "relaxed_in": "r²SCAN", "starting_structure": "a calculated one from the Open Quantum Materials Database"}, "ground_state": {"method": "r²SCAN", "program": "our DFT code", "energy_above_hull_meV_per_atom": 6, "magnetic_order": "none"}, "notes_on_the_results": {"notes": ["Within 1.5 eV of the Fermi level the density of states, per eV and atom and averaged over about 0.1 eV, is highest (0.99) at the lower end of that range. Within 1.5 eV of the Fermi level it is lowest (0.053) at +1.00 eV.", "The remaining notes are on the crystal's structure and ground state.", "The crystal lies 6 meV per atom above another structure of this formula, one from OQMD in space group Cmmm."]}, "run_times": {"this_property": ["Our DFT code, r²SCAN single point with density of states (12 atoms, 8×8×8 k-mesh, 15×15×15 k-mesh for the density of states): 31 s on 16 vCPUs (AMD EPYC)."]}}